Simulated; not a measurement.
{"formula": "AgInS2", "space_group": "Pna2_1", "property": "band gap", "method": {"name": "HSE06, without phonons or spin–orbit coupling, but for the values that name the coupling", "program": "dft", "known_error": "In our tests on 80 compounds of Cu or Ag, HSE06 missed the measured gap by 0.35 eV on average, and was usually too narrow."}, "structure": {"cell": {"a": 7.049, "b": 8.299, "c": 6.743}, "sites": [["Ag", "4a", 0.0883, 0.1239, 0], ["In", "4a", 0.077, 0.6258, -0.0043], ["S", "4a", 0.0718, 0.6217, 0.3641], ["S", "4a", 0.0892, 0.1286, 0.3787]], "relaxed_in": "r²SCAN", "starting_structure": "a measured one from the Crystallography Open Database"}, "values": {"band_gap_eV": 1.61, "gap_type": "direct", "valence_top_at": "Γ", "conduction_bottom_at": "Γ", "least_direct_gap_eV": 1.61, "band_gap_with_spin_orbit_eV": 1.59}, "measured": ["The measured band gap is 1.98 eV, at an unstated temperature, taken here to be of the form with space group Pna2_1 (quoted by Kowalik et al., Chemistry of Materials, 2022).", "A measured gap includes the effects of vibrations and of spin–orbit coupling, which usually narrow it, and an optical one is lower again by the exciton's binding. Where the gap is indirect, a value that isn't said to be direct or indirect may be the lowest direct gap.", "Measured: band gap 1.98 eV (300 K, polarized electroreflectance).", "Measured: band gap 1.94 eV (powder, diffuse reflectance).", "Measured: band gap 1.96 eV (orthorhombic, single crystal).", "Measured: band gap 2.01 eV (10 K, photoluminescence)."], "ground_state": {"method": "r²SCAN", "program": "dft", "energy_above_hull_meV_per_atom": 0, "band_gap_eV": 0.97, "magnetic_order": "none"}, "notes_on_the_results": {"notes": ["The gap with spin–orbit coupling is HSE06's, less the 0.02 eV that the coupling takes from the gap in r²SCAN on this structure."]}, "run_times": {"this_property": ["HSE06 single point (16 atoms, 54 k-points): 2.9 min on 16 vCPUs (AMD EPYC).", "r²SCAN+SOC single point with band energies (16 atoms, 36 k-points, with a search for the band edges over many further k-points): 7.0 min on 16 vCPUs (AMD EPYC).", "Together these used 2.6 vCPU-hours.", "Of these, the runs added for a study of the band edges with spin–orbit coupling (methods run: r²SCAN+SOC) used 1.9 vCPU-hours.", "A calculation may also rest on runs that weren't added for it."]}}